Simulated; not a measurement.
{"formula": "MnIr2Pt", "space_group": "P4/mmm", "property": "altermagnetism and spin splitting", "method": {"name": "r²SCAN", "program": "dft", "known_error": "Its classing of a given order agreed with a second analysis for all 137 antiferromagnets in our tests, so it is as sure as the calculated order and structure."}, "notes": ["The values leave out spin–orbit coupling.", "The remaining notes are on the crystal's structure and ground state.", "r²SCAN can give a metal moments that are too large, or that the real one lacks, and can choose the wrong order."], "structure": {"cell": {"a": 3.857, "c": 3.833}, "sites": [["Mn", "1a", 0, 0, 0], ["Ir", "2e", 0, 0.5, 0.5], ["Pt", "1c", 0.5, 0.5, 0]], "relaxed_in": "r²SCAN", "starting_structure": "a calculated one from the Alexandria database"}, "values": {"is_altermagnet": false, "largest_spin_moment_within_a_sphere_μB": 3.7}, "ground_state": {"method": "r²SCAN", "program": "dft", "energy_above_hull_meV_per_atom": 97, "magnetic_order": "antiferromagnetic"}, "notes_on_the_results": {"notes": ["In the calculated order, spins are parallel out to 3.83 Å, and opposed in half of the Mn–Mn pairs at 3.86 Å and in half at 5.44 Å. The real crystal's pattern can be another.", "It isn't an altermagnet, since a translation takes one spin's atoms to the other's, which makes the two spins' bands the same at every k-point. None of the orders that were searched is one."]}}